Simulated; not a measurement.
{"formula": "CrO2F2", "space_group": "P2_1/c", "property": "Bader charges", "method": {"name": "r²SCAN+rVV10, with Bader's analysis of the density", "program": "our DFT code", "known_error": "In our tests on over 100 crystals, our DFT code's and VASP's mean charges of an element differed by 0.01 e in the median, and by about 0.3 e at most, in perchlorates, where our DFT code's match a calculation with all the electrons."}, "notes": ["A Bader charge is not an oxidation state: in a salt it's usually smaller, and in an alloy it also counts how the atoms share the space.", "Our own script averages the atoms' charges, and gives any maximum of the density on a bond between two like atoms of a non-metal or metalloid to those atoms.", "The remaining notes are on the crystal's structure and ground state.", "In a chromate or an alkali metal's vanadate, the gap in r²SCAN+rVV10 can be too wide, as four were by 15 to 23% in our tests."], "caution": "The crystal's structure or ground state is in some doubt; see the notes after the results.", "values": {"mean_charges_e": {"Cr": 2.27, "O": -0.52, "F": -0.62}, "mean_basin_volumes_Å3": {"Cr": 6.4, "O": 14.9, "F": 12.5}}, "structure": {"cell": {"a": 5.717, "b": 4.853, "c": 8.823, "beta": 93.06}, "sites": [["Cr", "4e", 0.1924, 0.0574, 0.3749], ["O", "4e", 0.3049, 0.1755, 0.9409], ["O", "4e", 0.3969, 0.6126, 0.8133], ["F", "4e", 0.0456, 0.1759, 0.2056], ["F", "4e", 0.1527, 0.6398, 0.0474]], "relaxed_in": "r²SCAN+rVV10", "starting_structure": "a measured one from the Crystallography Open Database"}, "ground_state": {"method": "r²SCAN+rVV10", "program": "our DFT code", "energy_above_hull_meV_per_atom": 115, "magnetic_order": "none"}, "notes_on_the_results": {"notes": ["The remaining notes are on the crystal's structure and ground state.", "Started from a learned potential's guess instead, DFT relaxes the crystal into another form, with space group P2_1/c and 13.88 Å³ per atom, which is 10 meV per atom lower, and which the energy above the hull doesn't count."]}, "run_times": {"this_property": ["Our DFT code, r²SCAN+rVV10 single point with Bader charges (20 atoms, 168 k-points): 9 s on 16 vCPUs (AMD EPYC)."]}}